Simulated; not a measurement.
{"material": "amorphous Al₅₅Si₂₆B₁₉ oxide", "family": "silicate glasses and oxynitrides", "design": {"base": "Al", "second": "Si", "second_percent": 26, "third": "B", "third_percent": 19, "fourth": null, "fourth_percent": 0, "nitrogen": 0}, "nominal_atomic_percent": {"Al": 20.91, "B": 7.22, "O": 61.98, "Si": 9.89}, "method": "One cell of this glass, which learned potentials quenched from the melt and DFT then relaxed. One cell's values scatter about the glass's. Springs kept the hot anions from pairing. So fast a quench leaves more disorder than a real glass has, and the composition may really crystallise or unmix. VASP then calculated the cells in r²SCAN+rVV10 at one k-point, without spin. A learned potential proposes how the ions follow a strain or a field, and directions in which it slides are pinned. That can leave one cell's modulus a fifth too high. The moduli are Voigt's averages, an upper bound. Neighbours are counted within 1.32 times the cation's usual distance to its three nearest anions, and their means are over the cations. The mean bond length averages each kind of bond's median. The formation energy is from the elements' crystals and molecules, with no correction. The electrons' responses are plain r²SCAN's. The spectrum is of independent electrons on a finer mesh, with the empty bands raised by HSE06's shift. Tauc's line is fitted where α is 30,000 to 200,000 per cm, and no gap is given where it ends well below the cells' lowest transitions. The index is at 633 nm, from ε∞ in a finite field, with that spectrum's dispersion.", "check_against_measurements": {"summary": "Against measurements on dense films and bulk glasses of oxides and oxynitrides, this method's mean error, and its root-mean-square error in a change, were: density 1% low and 5% (45 cases); Young's modulus 18% low and 21% (29 cases); index 1% high and 3% (34 cases); dielectric constant κ 3% low and 37% (76 cases); Tauc gap 13% low and 23% (31 cases, and 1 with no value). Over amorphous materials of all sorts, they were 1% high and 2% for 50 bond lengths, and 1% high and 13% for 53 coordination numbers. No formation energy or thermal conductivity was compared.", "properties": {"density": {"bar": "met", "least_change_taken_as_resolved": "12%"}, "Young's modulus": {"bar": "missed, with an error in a change of 21% (23% among films), against a bar of 11% and 64% for predicting no change", "least_change_taken_as_resolved": "26%"}, "refractive index": {"bar": "missed, with an error in a change of 4.1% among films, against a bar of 3.5% and 19% for predicting no change", "least_change_taken_as_resolved": "7%"}, "dielectric constant κ": {"bar": "missed, with an error in a change of 37% (45% among films), against a bar of 15% and 90% for predicting no change", "least_change_taken_as_resolved": "45%"}, "Tauc gap": {"bar": "missed, with an error in a change of 23%, against a bar of 9% and 39% for predicting no change", "least_change_taken_as_resolved": "26%"}, "mean bond length": {"bar": "missed, with an error in a change of 2.7% among films, against a bar of 2% and 22% for predicting no change", "least_change_taken_as_resolved": "4%"}, "mean coordination number": {"bar": "missed, with an error in a change of 13% (15% among films), against a bar of 10% and 69% for predicting no change", "least_change_taken_as_resolved": "17%"}}}, "atoms_in_the_cell": {"Al": 21, "B": 7, "O": 62, "Si": 10}, "density_g_per_cm3": 2.567, "youngs_modulus_gpa": 89.86, "mean_coordination": 4.053, "mean_bond_length_angstrom": 1.697, "formation_energy_ev_per_atom": -2.968, "bulk_modulus_gpa": 57.395, "shear_modulus_gpa": 36.261, "failures": [], "structure_from_the_learned_potential": {"cubic_cell_side_angstrom": 10.769, "positions_angstrom": {"Al": [[8.407, 1.406, 7.838], [0.265, 7.293, 4.693], [2.354, 7.812, 10.105], [6.562, 9.965, 2.83], [0.813, 1.069, 7.969], [9.513, 0.611, 10.124], [7.094, 8.174, 5.45], [2.732, 6.297, 5.62], [8.621, 5.755, 4.814], [10.703, 5.458, 9.128], [2.206, 3.021, 2.492], [2.545, 6.127, 2.953], [5.081, 5.961, 10.44], [4.218, 2.681, 0.396], [1.228, 8.772, 7.148], [7.476, 5.337, 7.83], [8.615, 3.758, 9.763], [6.504, 6.67, 2.683], [3.912, 2.986, 6.078], [2.924, 0.063, 2.44], [0.918, 2.554, 10.542]], "B": [[9.515, 6.154, 2.276], [7.527, 5.503, 0.868], [4.654, 4.45, 2.016], [8.51, 9.548, 0.987], [9.426, 8.075, 6.732], [2.805, 0.253, 6.451], [0.722, 6.52, 0.804]], "O": [[0.934, 5.339, 7.722], [5.012, 2.941, 2.056], [5.204, 2.284, 9.854], [9.861, 6.414, 3.528], [3.168, 4.503, 2.657], [10.496, 1.446, 0.636], [1.231, 0.058, 2.273], [1.758, 6.867, 1.581], [3.208, 1.683, 3.208], [5.661, 8.311, 2.713], [7.296, 10.062, 1.279], [3.888, 10.503, 9.163], [5.768, 5.858, 8.806], [8.937, 5.439, 8.941], [2.614, 4.296, 6.021], [1.498, 10.596, 6.909], [9.579, 0.445, 3.048], [5.435, 5.316, 2.695], [1.644, 1.055, 9.637], [9.122, 9.808, 10.585], [1.462, 5.966, 4.293], [4.988, 2.872, 4.715], [3.84, 7.097, 10.391], [1.659, 7.755, 5.836], [7.291, 6.805, 4.292], [5.617, 0.609, 3.205], [10.618, 3.846, 9.987], [3.484, 9.541, 3.415], [3.562, 0.665, 0.807], [8.157, 6.016, 2.029], [9.983, 0.528, 8.371], [2.37, 2.941, 0.681], [2.973, 1.488, 6.062], [0.566, 2.583, 2.772], [7.165, 3.7, 8.546], [8.298, 8.772, 6.576], [9.676, 6.944, 5.882], [2.509, 8.46, 8.362], [2.077, 9.4, 0.013], [10.403, 8.418, 7.622], [8.584, 1.999, 9.604], [6.52, 6.404, 0.624], [7.815, 9.529, 4.045], [4.006, 6.461, 6.786], [5.427, 8.677, 5.204], [6.733, 6.719, 6.812], [7.829, 4.317, 0.417], [3.748, 10.053, 6.619], [5.2, 8.396, 8.136], [1.179, 2.72, 7.742], [8.931, 2.103, 6.348], [10.524, 8.945, 4.263], [10.3, 5.992, 1.174], [10.765, 3.841, 5.716], [4.5, 4.532, 0.551], [0.882, 6.676, 10.178], [3.696, 6.987, 4.031], [4.842, 3.21, 7.475], [9.227, 8.833, 1.958], [8.723, 4.044, 4.173], [6.685, 1.231, 7.865], [8.353, 4.751, 6.395]], "Si": [[5.306, 6.865, 7.583], [2.781, 10.752, 10.318], [4.861, 1.993, 3.418], [5.927, 2.544, 8.44], [1.162, 4.029, 6.799], [9.162, 3.502, 5.62], [9.357, 9.606, 3.413], [4.493, 8.421, 3.931], [3.927, 9.335, 8.059], [0.058, 1.128, 2.277]]}}, "structure_relaxed_by_dft": {"cubic_cell_side_angstrom": 10.74, "positions_angstrom": {"Al": [[8.377, 1.382, 7.796], [0.264, 7.274, 4.691], [2.348, 7.795, 10.064], [6.535, 9.932, 2.822], [0.81, 1.063, 7.941], [9.485, 0.588, 10.083], [7.092, 8.175, 5.434], [2.724, 6.275, 5.624], [8.594, 5.748, 4.8], [10.668, 5.462, 9.104], [2.189, 3.01, 2.486], [2.538, 6.106, 2.961], [5.073, 5.947, 10.407], [4.214, 2.665, 0.397], [1.229, 8.754, 7.137], [7.459, 5.321, 7.801], [8.595, 3.738, 9.722], [6.483, 6.658, 2.673], [3.9, 2.988, 6.058], [2.908, 0.064, 2.449], [0.911, 2.551, 10.501]], "B": [[9.491, 6.134, 2.278], [7.501, 5.487, 0.862], [4.636, 4.44, 2.016], [8.494, 9.492, 0.971], [9.396, 8.071, 6.741], [2.802, 0.261, 6.415], [0.731, 6.507, 0.808]], "O": [[0.93, 5.337, 7.698], [4.997, 2.929, 2.051], [5.212, 2.252, 9.841], [9.838, 6.404, 3.53], [3.151, 4.485, 2.653], [10.461, 1.435, 0.62], [1.218, 0.068, 2.271], [1.767, 6.851, 1.587], [3.193, 1.683, 3.21], [5.63, 8.292, 2.71], [7.282, 10.007, 1.281], [3.884, 10.487, 9.147], [5.78, 5.842, 8.78], [8.911, 5.431, 8.906], [2.614, 4.296, 6.009], [1.494, 10.563, 6.879], [9.531, 0.444, 3.036], [5.415, 5.307, 2.703], [1.634, 1.043, 9.608], [9.095, 9.749, 10.529], [1.451, 5.943, 4.296], [4.986, 2.885, 4.706], [3.836, 7.082, 10.333], [1.654, 7.731, 5.836], [7.268, 6.8, 4.277], [5.603, 0.601, 3.214], [10.577, 3.844, 9.952], [3.454, 9.518, 3.437], [3.554, 0.659, 0.824], [8.135, 5.984, 2.033], [9.952, 0.511, 8.326], [2.363, 2.922, 0.676], [2.959, 1.497, 6.019], [0.543, 2.591, 2.767], [7.152, 3.672, 8.494], [8.276, 8.788, 6.578], [9.632, 6.944, 5.873], [2.515, 8.449, 8.336], [2.062, 9.368, 0.017], [10.385, 8.381, 7.636], [8.557, 1.977, 9.565], [6.495, 6.406, 0.638], [7.794, 9.481, 4.031], [4.004, 6.447, 6.779], [5.42, 8.664, 5.204], [6.736, 6.715, 6.787], [7.78, 4.307, 0.387], [3.754, 10.039, 6.597], [5.212, 8.392, 8.115], [1.184, 2.716, 7.739], [8.891, 2.089, 6.308], [10.506, 8.93, 4.273], [10.278, 5.978, 1.174], [0.005, 3.816, 5.699], [4.491, 4.522, 0.544], [0.885, 6.666, 10.148], [3.685, 6.964, 4.044], [4.802, 3.193, 7.475], [9.231, 8.791, 1.951], [8.711, 4.044, 4.136], [6.654, 1.202, 7.819], [8.336, 4.741, 6.361]], "Si": [[5.31, 6.859, 7.564], [2.77, 10.723, 10.299], [4.848, 1.989, 3.417], [5.909, 2.52, 8.415], [1.163, 4.021, 6.787], [9.14, 3.488, 5.584], [9.339, 9.573, 3.403], [4.474, 8.4, 3.943], [3.933, 9.325, 8.039], [0.039, 1.134, 2.265]]}}, "run_times": ["melt and quench on the learned potential PET-MAD-S 1.6, 6 runs (97 to 100 atoms): 4,096 to 7,042 s each on 4 vCPUs (AMD EPYC).", "r²SCAN+rVV10 relaxation in VASP, 6 runs (97 to 100 atoms): 176 to 373 s each on 16 vCPUs (AMD EPYC, Intel Xeon).", "r²SCAN response to a field in VASP, 4 runs (97 to 100 atoms): 400 to 639 s each on 16 vCPUs (Intel Xeon).", "r²SCAN+rVV10 force constants in VASP, 4 runs (97 to 100 atoms): 402 to 674 s each on 16 vCPUs (AMD EPYC, Intel Xeon).", "r²SCAN+rVV10 elastic constants in VASP, 6 runs (97 to 100 atoms): 513 to 877 s each on 16 vCPUs (AMD EPYC, Intel Xeon).", "HSE06 levels in VASP, 4 runs (97 to 100 atoms): 79 to 121 s each on 16 vCPUs (AMD EPYC, Intel Xeon).", "r²SCAN optical spectrum in VASP, 4 runs (97 to 100 atoms): 267 to 545 s each on 16 vCPUs (AMD EPYC, Intel Xeon)."]}